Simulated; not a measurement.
{"formula": "Ba2CaCo2O6", "space_group": "R-3m", "property": "infrared spectrum", "method": {"name": "r²SCAN+U (U = 2.3 eV on Co), from the harmonic vibrations at Γ and the Born charges, with those charges from Berry phases, and with the electronic permittivity in HSE06", "program": "dft", "known_error": "In our tests of r²SCAN on 200 measured infrared and Raman lines of 41 crystals, half of the frequencies were within 1.6% and nine in ten within 7%, soft ones worst, but no intensity was compared with a measurement; none of those tests was on a magnet."}, "notes": ["In our tests HSE06's electronic permittivity was 5% below the measured one in MnO, and 7 to 25% below PBEsol+U's in four oxides.", "By symmetry, the optical modes are 4A1g + 5Eg, seen in Raman spectra alone; 4A2u + 5Eu, seen in infrared spectra alone; and A1u + A2g, seen in neither.", "Only a few kinds of bond are examined in naming a mode's motion, so it may also stretch others.", "The magnetic order has less symmetry than the atoms, and the modes are averaged over its domains, so any splitting that it causes is left out.", "The lines are at their harmonic, transverse frequencies, and a negative one is imaginary. Stability away from Γ wasn't calculated. Intensities are areas, averaged over directions and for a mole of the formula as it's written. A relative one has the largest as 100, and is null where symmetry forbids the line. Brackets give the direction of the field that is absorbed. Only the main shares of the kinetic energy are given.", "The remaining notes are on the crystal's structure and ground state.", "In our tests on oxides, the gap in r²SCAN with a U missed measured ones by 0.5 eV on average, and was about as often too wide as too narrow.", "r²SCAN+U can choose the wrong magnetic order, or give one to a crystal that really has none."], "caution": "Some of these results are doubtful; see the notes after them.", "values": {"infrared_active_lines": 9, "strongest_line_cm-1": null, "as_calculated_for_the_unstable_structure": {"strongest_line_cm-1": 701, "its_intensity_km_per_mol": 3726, "total_intensity_km_per_mol": 6760, "highest_polar_longitudinal_frequency_cm-1": 795, "lines": [{"frequency_cm-1": -122, "symmetry": "A2g", "relative_intensity": null, "raman_active": false, "kinetic_energy": "O 100%", "motion": "turns CoO₃ groups"}, {"frequency_cm-1": -57, "symmetry": "A1u", "relative_intensity": null, "raman_active": false, "kinetic_energy": "O 100%", "motion": "turns CoO₃ groups"}, {"frequency_cm-1": 51, "symmetry": "Eg", "relative_intensity": null, "raman_active": true, "kinetic_energy": "O 57%, Co 24%, Ba 19%", "motion": "shifts CoO₃ groups"}, {"frequency_cm-1": 66, "symmetry": "Eu (⊥ c)", "relative_intensity": 21, "raman_active": false, "kinetic_energy": "Ba 45%, O 34%"}, {"frequency_cm-1": 92, "symmetry": "Eg", "relative_intensity": null, "raman_active": true, "kinetic_energy": "Ba 78%"}, {"frequency_cm-1": 93, "symmetry": "A1g", "relative_intensity": null, "raman_active": true, "kinetic_energy": "Ba 96%"}, {"frequency_cm-1": 114, "symmetry": "A2u (∥ c)", "relative_intensity": 0, "raman_active": false, "kinetic_energy": "Co 65%, Ba 34%"}, {"frequency_cm-1": 154, "symmetry": "A1g", "relative_intensity": null, "raman_active": true, "kinetic_energy": "Co 93%", "motion": "shifts CoO₃ groups"}, {"frequency_cm-1": 183, "symmetry": "Eu (⊥ c)", "relative_intensity": 5, "raman_active": false, "kinetic_energy": "O 64%, Ca 22%", "motion": "turns CoO₃ groups"}, {"frequency_cm-1": 211, "symmetry": "A2u (∥ c)", "relative_intensity": 11, "raman_active": false, "kinetic_energy": "O 55%, Ca 19%", "motion": "bends CoO₃ groups"}, {"frequency_cm-1": 228, "symmetry": "Eg", "relative_intensity": null, "raman_active": true, "kinetic_energy": "O 76%, Co 24%", "motion": "turns CoO₃ groups"}, {"frequency_cm-1": 230, "symmetry": "Eu (⊥ c)", "relative_intensity": 23, "raman_active": false, "kinetic_energy": "O 55%, Ca 36%", "motion": "bends CoO₃ groups"}, {"frequency_cm-1": 256, "symmetry": "Eg", "relative_intensity": null, "raman_active": true, "kinetic_energy": "O 81%, Co 16%", "motion": "bends CoO₃ groups"}, {"frequency_cm-1": 307, "symmetry": "Eu (⊥ c)", "relative_intensity": 1, "raman_active": false, "kinetic_energy": "O 55%, Ca 27%, Co 18%"}, {"frequency_cm-1": 314, "symmetry": "A2u (∥ c)", "relative_intensity": 19, "raman_active": false, "kinetic_energy": "Ca 73%, O 26%"}, {"frequency_cm-1": 351, "symmetry": "A1g", "relative_intensity": null, "raman_active": true, "kinetic_energy": "O 97%", "motion": "bends CoO₃ groups"}, {"frequency_cm-1": 700, "symmetry": "Eg", "relative_intensity": null, "raman_active": true, "kinetic_energy": "O 75%, Co 25%", "motion": "stretches Co–O antisymmetrically"}, {"frequency_cm-1": 701, "symmetry": "Eu (⊥ c)", "relative_intensity": 100, "raman_active": false, "kinetic_energy": "O 74%, Co 26%", "motion": "stretches Co–O antisymmetrically"}, {"frequency_cm-1": 740, "symmetry": "A2u (∥ c)", "relative_intensity": 0, "raman_active": false, "kinetic_energy": "O 99%", "motion": "stretches Co–O symmetrically"}, {"frequency_cm-1": 764, "symmetry": "A1g", "relative_intensity": null, "raman_active": true, "kinetic_energy": "O 100%", "motion": "stretches Co–O symmetrically"}]}}, "structure": {"cell": {"a": 5.995, "c": 17.656}, "sites": [["Ba", "6c", 0, 0, 0.2106], ["Ca", "3a", 0, 0, 0], ["Co", "6c", 0, 0, 0.4187], ["O", "18h", 0.1639, 0.8361, 0.089]], "relaxed_in": "r²SCAN+U (U = 2.3 eV on Co)", "starting_structure": "a calculated one from the Alexandria database"}, "ground_state": {"method": "r²SCAN+U", "program": "dft", "energy_above_hull_meV_per_atom": 82, "magnetic_order": "antiferromagnetic"}, "notes_on_the_results": {"notes": ["No line or strength counts as a value, since the structure is unstable.", "The Born charges, as means over directions and each element's atoms, are 2.81 for Ba, 2.89 for Ca, 1.94 for Co and −2.07 for O. A line's dipole needn't follow from the mean Born charges, since their principal values run from 0.67 to 2.58 for Co and from −3.16 to −1.51 for O.", "An imaginary frequency means that in r²SCAN+U the crystal would distort along that vibration. Moving the atoms along the vibration at 122i cm⁻¹ would lower the space group to R-3."]}, "run_times": {"this_property": ["r²SCAN+U finite-difference Γ-point phonons with their ground state (22 atoms, 48 k-points, spin-polarised): 2.8 min on 16 vCPUs (AMD EPYC).", "r²SCAN+U single point with Berry-phase polarisation, 21 runs (22 atoms, 100 k-points, spin-polarised): 9 to 70 s each on 16 vCPUs, summing to 11 min.", "HSE06 single point (22 atoms, 12 k-points, spin-polarised): 4.2 min on 16 vCPUs (Intel Xeon).", "HSE06 DFPT permittivity and Born charges with their ground state (22 atoms, 12 k-points, further k-points of its own for the field's response, spin-polarised): 4.9 min on 32 vCPUs (Intel Xeon).", "Together these used 7.4 vCPU-hours."]}}